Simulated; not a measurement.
{"formula": "CsTl2UBr6", "space_group": "P2_1/c", "property": "electric field gradients and quadrupole couplings", "method": {"name": "r²SCAN+U (U = 1 eV on uranium)", "program": "dft", "known_error": "In our tests on 74 crystals, none a known magnet or with a U, 83 quadrupole couplings lay typically 10% from the measured ones, but small ones can be far off, and in four salts with nearly degenerate d orbitals Fe's Mössbauer splittings were mostly 1.6 to 3 times too large."}, "notes": ["The gradients are for atoms at rest. Vzz is the tensor's principal value of largest size. A coupling is the size of eQVzz/h, for the isotope's tabulated quadrupole moment Q (Stone, IAEA, INDC(NDS)-0833, 2021). A site's number counts its element's sites in the structure's order.", "Spin–orbit coupling is left out, which can move the gradients at and beside Tl and U. In our tests it moved some heavy elements' by next to nothing, and Bi's in Bi₂Se₃ by over half.", "We haven't compared a gradient at Tl with measurement, so the known error doesn't cover it.", "The gradients are those of the magnetic state, whose order, uneven filling of the orbitals or slight distortion can give a site a gradient or an asymmetry that the structure's symmetry forbids. Where it makes a site's atoms differ, the largest is given. An NQR line leaves out the hyperfine field of that order, which would split it.", "The remaining notes are on the crystal's structure and ground state.", "The ground state's moments on uranium are the spins alone, without the orbital moments that spin–orbit coupling brings. The real moments on uranium, and their order, may be quite different, or they may vanish.", "In our tests on UO₂, CeO₂ and CeF₃, the gap in r²SCAN+U was about 1 to 3 eV too narrow (against the measured gaps in Chen and Kaltsoyannis, J. Phys. Chem. C 126, 11426, 2022; Lukens et al., Chemical Science, 2023; and Itoh et al., Journal of Luminescence, 2009).", "With spin–orbit coupling a gap in r²SCAN+U is usually too narrow, so it needn't be nearer the real one than the gap without.", "r²SCAN+U can choose the wrong magnetic order, or give one to a crystal that really has none."], "caution": "Some of these results are doubtful; see the notes after them.", "values": {"sites": {"Cs": {"Vzz_1e21_V_per_m2": -6.26, "asymmetry": 0.42, "isotope": "133Cs", "quadrupole_coupling_size_MHz": 0.519, "highest_NQR_line_MHz": 0.109}, "Tl": {"Vzz_1e21_V_per_m2": 3.61, "asymmetry": 0.29}, "U": {"Vzz_1e21_V_per_m2": null}, "Br1": {"Vzz_1e21_V_per_m2": -3.25, "asymmetry": 0.9, "Vzz_axis": "at 79° to its shortest bond (to U)", "isotope": "79Br", "quadrupole_coupling_size_MHz": 24.2, "highest_NQR_line_MHz": 13.7}, "Br2": {"Vzz_1e21_V_per_m2": 6.91, "asymmetry": 0.93, "Vzz_axis": "towards a neighbouring U", "isotope": "79Br", "quadrupole_coupling_size_MHz": 51.6, "highest_NQR_line_MHz": 29.3}, "Br3": {"Vzz_1e21_V_per_m2": -6.57, "asymmetry": 0.14, "Vzz_axis": "at 89° to its shortest bond (to U)", "isotope": "79Br", "quadrupole_coupling_size_MHz": 49.1, "highest_NQR_line_MHz": 24.6}}}, "structure": {"cell": {"a": 7.853, "b": 9.182, "c": 13.383, "beta": 121.4}, "sites": [["Cs", "2a", 0, 0, 0], ["Tl", "4e", 0.1999, 0.0619, 0.7223], ["U", "2d", 0.5, 0, 0.5], ["Br", "4e", 0.1499, 0.1535, 0.4683], ["Br", "4e", 0.2346, 0.7495, 0.8836], ["Br", "4e", 0.4331, 0.1105, 0.2771]], "relaxed_in": "r²SCAN+U (U = 1 eV on uranium)", "starting_structure": "a calculated one from the Alexandria database"}, "ground_state": {"method": "r²SCAN+U", "program": "dft", "energy_above_hull_meV_per_atom": 30, "magnetic_order": "ferromagnetic", "kind_of_order_is_decided_in_this_method": false}, "notes_on_the_results": {"notes": ["In 10²¹ V/m², Vzz comes out as −6.02 (asymmetry 0.61) at U. That isn't given as a value, since the f shell may be partly filled, and this calculation can't be relied on for which of its orbitals are filled.", "By Löwdin's projections, Br1's p orbital along the axis of Vzz holds 1.81 electrons, and the two across it 1.77 each on average; Br2's p orbital along the axis of Vzz holds 1.75 electrons, and the two across it 1.84 each on average; Br3's p orbital along the axis of Vzz holds 1.85 electrons, and the two across it 1.77 each on average. These counts move charge from anions to cations, so they compare only between sites with like neighbours, and to about 0.03 electron. In our tests an imbalance of under 0.2 electron followed the gradient poorly.", "Where the asymmetry is near 1, Vzz's sign and axis say little.", "The remaining notes are on the crystal's structure and ground state.", "The magnetic order is undecided, since the lowest states are too close to rank with confidence. The spins lie 7.9 Å or more apart and hardly couple, so they would be paramagnetic at all but the lowest temperatures.", "The electrons with a U may settle in several states, and this is the lowest that a search found in this cell."]}, "run_times": {"this_property": ["r²SCAN+U single point with electric field gradients (20 atoms, 54 k-points, spin-polarised): 56 s on 16 vCPUs (Intel Xeon).", "r²SCAN+U single point (20 atoms, 54 k-points, spin-polarised): 66 s on 16 vCPUs (AMD EPYC).", "Together these used 33 vCPU-minutes."]}}